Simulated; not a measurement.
{"formula": "FeCo4Ga5", "space_group": "P4/mmm", "property": "electron–phonon coupling and superconductivity", "method": {"name": "An attempt at harmonic phonons and their coupling to the electrons by linear response in r²SCAN, without spin–orbit coupling, and then at the isotropic Eliashberg equations, with an assumed μ* of 0.13, the conventional value (arXiv:cond-mat/9604124), which we take at the phonons' root mean square energy", "program": "dft", "known_error": "In our tests on 39 superconductors it gave 0.3 to 5.5 times the measured transition temperature, and typically 1.3 times, on 20 its λ was typically 1.5 times the value inferred from experiment, and a few metals that hardly superconduct, or don't, got transitions of up to 12 K."}, "notes": ["The DFT code relaxed the crystal again in r²SCAN, where its volume is 3.2% smaller, its cell's proportions change by 8% and its atoms move by up to 0.16 Å. Linear response gave its harmonic phonons and their coupling to the electrons, on a mesh that stands for a supercell 11 Å wide. The electrons' smearing of 0.4 eV, with which the phonons were calculated, can hide a weak charge-density wave. For the sums over the Fermi surface, the phonons and their coupling were interpolated onto a much denser mesh.", "The remaining notes are on the crystal's structure and ground state.", "r²SCAN puts the magnetic metals Cr, Fe and Co too low in energy beside many of their compounds, so one that has been made can seem unstable, most of all where that element is among its competing phases.", "r²SCAN can give a metal moments that are too large, or that the real one lacks, and can choose the wrong order."], "caution": "Some of these results are doubtful; see the notes after them.", "values": {"electron_phonon_coupling_lambda": null, "superconducting_temperature_K": null}, "structure": {"cell": {"a": 2.808, "c": 15.094}, "sites": [["Fe", "1a", 0, 0, 0], ["Co", "2g", 0, 0, 0.2074], ["Co", "2g", 0, 0, 0.4025], ["Ga", "1d", 0.5, 0.5, 0.5], ["Ga", "2h", 0.5, 0.5, 0.1084], ["Ga", "2h", 0.5, 0.5, 0.3043]], "relaxed_in": "r²SCAN", "starting_structure": "a calculated one from the Alexandria database"}, "ground_state": {"method": "r²SCAN", "program": "dft", "energy_above_hull_meV_per_atom": 75, "magnetic_order": "ferrimagnetic"}, "notes_on_the_results": {"notes": ["No value is given. The ground state has moments, which a run in PBEsol didn't keep, and this calculation is of the crystal without them.", "The run's numbers follow all the same. They may be far off.", "Coupling: λ = 0.10, with 0.43 states per eV per atom at r²SCAN's Fermi level. The phonons that couple have a logarithmic mean of 20.0 meV and a root mean square of 23.7 meV, so λ⟨ω²⟩ = 55 meV². That product goes inversely as the mass of the atoms that move, so it weighs light atoms most, and compares the strength of scattering only between crystals of like masses. The highest phonon is 38.8 meV.", "Phonons under 22.3 meV give half of λ. By wavevector, the 29% of the zone that couples most strongly gives half. The three lowest of the 30 branches give 22%. By the atoms that move, Fe gives 0.01, Co gives 0.04 and Ga gives 0.05.", "Transition: the isotropic Eliashberg equations give none down to 0.1 K with an assumed repulsion of μ* = 0.13, or even 0.10.", "The coupling makes the electrons 1 + λ = 1.10 times as heavy, and with that their heat capacity over the temperature is γ = 11.10 mJ/(mol K²) per formula unit. The bands alone give a plasma energy of E = 3.4 eV and a Fermi speed of v = 0.34 × 10⁶ m/s, in the mean over directions. With no isotropic transition, no gap, penetration depth or coherence length is given.", "With an eighth of the points on the mesh for the Fermi surface, λ comes out 2% higher. The full mesh's density of states is within 3% of the converged one. The phonons' own mesh wasn't refined. At q = (0, 0, 0.5), q = (0.5, 0, 0.5) and q = (0.5, 0.5, 0.5) in the reciprocal axes of the cell that is given, where a distortion would double the primitive cell, the phonons are merely interpolated, so an instability there could be missed."]}, "run_times": {"this_property": ["r²SCAN single point, 2 runs (10 atoms): 6 s (72 k-points) and 14 s (864 k-points) on 4 vCPUs (AMD EPYC).", "r²SCAN relaxation (10 atoms, 507 k-points, 7 steps): 16 s on 16 vCPUs (AMD EPYC).", "r²SCAN relaxation (10 atoms, 324 k-points, 3 steps): 11 s on 4 vCPUs (AMD EPYC).", "r²SCAN DFPT electron–phonon coupling with its ground state, Boltzmann resistivity and Eliashberg equations (10 atoms, 432 k-points, 16-point q-mesh, 8,192-point fine k- and q-mesh): 32 min on 60 vCPUs (Intel Xeon).", "Together these used 32 vCPU-hours."]}}